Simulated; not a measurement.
{"formula": "Sc4SbTeSe2", "space_group": "P2/m", "property": "orbital make-up of the electronic states", "method": {"name": "r²SCAN, with Löwdin's projections of the states", "program": "our DFT code", "known_error": "In our tests on 61 crystals, our DFT code and VASP agreed within 0.05 eV on a centre and 1 point on a share nine times in ten, but another choice of orbitals often changes a share by 10 to 60% of itself, and typically moves a centre by 0.1 eV, or by 0.3 for an early metal's d and 0.7 for a metal's p."}, "notes": ["Our DFT code projects the states on free atoms' orbitals, made orthogonal by Löwdin's method, and our own script averages over energy, so counts and shares are approximate.", "A shell's centre is the mean energy of the middle 80% of its filled states, over all its element's atoms, and its marks are the means around their 10% and 90% points. Its count includes its share of the bonds, so a formally empty shell has one too.", "Energies are from the Fermi level, and states are counted down to −17 eV. A shell may have gaps between its marks, so its centre is a mean and needn't be a level. Weight in a distant band can pull a mark far out, and the centre too.", "Densities of states are of both spins, and are converged to about 5%, except beside narrow peaks and in dips. Those at the Fermi level are averaged over about 0.1 eV, so beside a steep edge they take in its tail.", "The rest of the states lies in shells that aren't named, such as most elements' outer s, or in no orbital, as between the atoms. Most metals' empty p shells aren't projected on, so their neighbours' counts and shares take in part of that weight.", "The d shell of Sc is wide enough to take in part of the neighbours' states, so its weight in the filled states and at the Fermi level can be too high.", "These states are calculated without spin–orbit coupling, which would split Sb 5p, Se 4p and Te 5p."], "values": {"filled_shells": {"Sc 3d": {"electrons_per_atom": 1.9, "centre_eV": -2.93, "lower_mark_eV": -7.8, "upper_mark_eV": -0.2}, "Sb 5s": {"electrons_per_atom": 1.6, "centre_eV": -10.06, "lower_mark_eV": -10.4, "upper_mark_eV": -8.6}, "Sb 5p": {"electrons_per_atom": 4.0, "centre_eV": -3.03, "lower_mark_eV": -5.3, "upper_mark_eV": -1.9}, "Te 5s": {"electrons_per_atom": 1.7, "centre_eV": -12.65, "lower_mark_eV": -12.9, "upper_mark_eV": -11.7}, "Te 5p": {"electrons_per_atom": 4.7, "centre_eV": -4.21, "lower_mark_eV": -5.9, "upper_mark_eV": -2.6}, "Se 4p": {"electrons_per_atom": 4.7, "centre_eV": -5.27, "lower_mark_eV": -6.4, "upper_mark_eV": -3.9}}, "states_at_the_fermi_level_per_eV_per_atom": 0.53, "mean_states_per_eV_per_atom_in_ranges_from_the_fermi_level": {"−1.5 to 0 eV": 0.26, "−0.3 to 0 eV": 0.45, "0 to 0.3 eV": 0.58, "0 to 1.5 eV": 1.28}, "shares_at_the_fermi_level_percent": {"Sc 3d": 87, "Sb 5p": 2, "Se 4p": 2, "Te 5p": 2, "the rest": 7}, "states_at_the_fermi_level_per_eV_per_atom_of_its_element": {"Sc 3d": 0.92, "Sb 5s": 0.005, "Sb 5p": 0.087, "Te 5s": 0.004, "Te 5p": 0.077, "Se 4p": 0.04}}, "structure": {"cell": {"a": 6.941, "b": 3.99, "c": 6.976, "beta": 109.22}, "sites": [["Sc", "2m", 0.2316, 0, 0.7203], ["Sc", "2n", 0.2481, 0.5, 0.2713], ["Sb", "1a", 0, 0, 0], ["Te", "1e", 0.5, 0.5, 0], ["Se", "1f", 0, 0.5, 0.5], ["Se", "1g", 0.5, 0, 0.5]], "relaxed_in": "r²SCAN", "starting_structure": "a calculated one from the Alexandria database"}, "ground_state": {"method": "r²SCAN", "program": "our DFT code", "energy_above_hull_meV_per_atom": 49, "magnetic_order": "none"}, "notes_on_the_results": {"notes": ["Within 1.5 eV of the Fermi level the density of states, per eV and atom and averaged over about 0.1 eV, is highest (2.69) at the upper end of that range. Within 1.5 eV of the Fermi level it is lowest (0.081) at −1.25 eV."]}, "run_times": {"this_property": ["Our DFT code, r²SCAN single point with density of states (8 atoms, 324 k-points, 1,700-point k-mesh for the density of states): 34 s on 16 vCPUs (AMD EPYC)."]}}